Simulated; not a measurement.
{"step": "Al(EtCp)Cl* → Al(EtCp)* + Cl*", "abbreviations": {"EtCp": "ethylcyclopentadienyl, C7H9"}, "face": "Ni₂Al₃(10-11)", "about": "Part of a network of reactions for the thermal atomic layer deposition of Ni2Al3 on itself. The slab was cut from the crystal at rev-vdW-DF2's lattice (a = 4.023, c = 4.895 Å), and is 8.5 Å thick, with its lowest 56% of atoms held and Al outermost. In rev-vdW-DF2 it had the lowest surface energy of 27 endings of 9 low-index faces that aren't polar, each in its smallest cell, at chemical potentials midway between those of the film's equilibria with its two neighbouring solids. In rev-vdW-DF2's tests of this slab with Cl, CO and an adatom, a finer k-mesh than the energies' moved an energy of adsorption by up to 0.01 eV (0.9%), a wider cell (where the site was the same) by 0.01 eV (0.9%), and more held layers by 0.04 eV (2.9%), where the percentages are of those energies' mean size.", "method": "Plane-wave PAW DFT in our DFT code. rev-vdW-DF2 made the structures and vibrations, from starts that learned potentials proposed, and r²SCAN+rVV10, optB88-vdW and RPBE are single points on those structures. optB88-vdW is close kin to rev-vdW-DF2, so their agreement shows little, and RPBE has no dispersion, so it binds large fragments too weakly. A star marks what is adsorbed. Each fragment is alone in its cell on a clean face, where a film that grows is crowded and rough. Energies are electronic, with no zero-point energy unless they say so. The slab is Al60Ni30, with its lowest 50 atoms held, in a cell of 1.21 nm² by 27.5 Å, with a dipole correction. Its k-mesh is 2×2 shifted for structures and 3×3 for energies, which are extrapolated from a Gaussian smearing of 0.2 eV. Each energy had a search for lower electronic states. rev-vdW-DF2's also tested for a magnet, and the other methods have spin only where it found one. Wavenumbers are with the slab held still, so by the reduced mass the stretch of a bond to one of its atoms is too low, by up to about half where that atom is much the lighter. Reactants and products are each at their lowest found, and apart, from runs that aren't among those timed here. Atoms count as bonded within 1.22 times the sum of their covalent radii plus 0.1 Å, and hollows of different stacking aren't told apart.", "search": "The learned potential PET-MAD began 18 scans and 40 guesses with the bonds half made, and refined the lowest, which it also tried at 24 other places. Another learned potential climbed from 32 copies of the lowest tops. DFT tried 4 of the lowest paths, and a lower one may exist. Moves between sites and conformers are taken to be faster than the step. One calculator jumped between all these structures, which is the likely cause of any warning on its trajectory's energy.", "known_errors": ["Against 15 barriers of small molecules on Ru, Rh, Ir and NiAl, derived from measurements (three are those of functionals that match molecular beams, one of them RPBE), the mean absolute error was 0.41 eV (46% of the mean size) in rev-vdW-DF2, 0.50 (55%) in r²SCAN+rVV10, 0.35 (39%) in optB88-vdW and 0.16 (18%) in RPBE. On average rev-vdW-DF2 put the 7 from the gas 0.56 eV (77%) too low, the 5 splittings on the surface 0.29 eV (31%) too low and the 3 recombinations 0.28 eV (22%) too high. In rev-vdW-DF2, 29 differences between them of over 0.2 eV (0.87 on average) were 58% off, and 86% had the right sign. So rev-vdW-DF2 missed our pass mark (0.2 eV and 25%, with differences under 50% off and 85% right in sign). RPBE met it. Trends between faces are barely tested. No measured case had a halogen, a precursor or a large ligand, or was on Mo or a silicide.", "In all 26 whole reactions that were checked against tabulated enthalpies (of metal halides, carbonyls and RuO₄), all four methods put the way from the gaseous precursor to the film too far uphill, by a mean 1.6 to 1.9 eV a molecule (47% to 57% of the mean size). Their spread doesn't show this error, and how it's shared among the steps is unknown.", "A random 162 steps were searched again on PET-MAD alone, about three times as hard and from another seed. In rev-vdW-DF2 its top was over 0.1 eV lower (about 14% of a typical barrier) in 24, and that much higher in 11. Only 10 of the lower ones were converged saddles that lead to the products, and those were at most 0.5 eV lower.", "As a test of the program alone, VASP made r²SCAN+rVV10 single points on the same structures for 1099 steps of smaller fragments without spin. Its barriers differed from our DFT code's by a mean 0.004 eV (0.6% of their mean size), and by at most 0.03."], "outcome": "The top is a saddle that was converged on DFT's forces, with a negative curvature along its mode. DFT relaxations from its two sides gave the structures before and after it. Those could stop at 0.05 eV/Å, so either may be a shelf and no true minimum.", "top_above_the_reactants_eV": {"rev-vdW-DF2": 0.19, "r²SCAN+rVV10": 0.2, "optB88-vdW": 0.2, "RPBE": -0.13, "range": "0.33 eV, 183% of their mean size (0.01 eV without RPBE)"}, "reaction_energy_eV": {"rev-vdW-DF2": -0.25, "r²SCAN+rVV10": -0.26, "optB88-vdW": -0.2, "RPBE": -0.76, "range": "0.56 eV, 152% of their mean size (0.06 eV without RPBE)", "signs": "agree"}, "rates": {"about": "By transition-state theory, at kT/h over the highest in free energy of the top and the two sides, with no tunnelling, diffusion or count of equivalent paths. Where two fragments meet, a constant is per site, and is to be multiplied by both coverages. The adsorbate's atoms vibrate harmonically on a rigid slab, with imaginary modes and those under 50 cm⁻¹ raised to that, which understates the entropy of what is loosely bound.", "°C": [200, 300, 400], "forward": {"rev-vdW-DF2_zero_point_change_to_the_top_eV": 0.06, "rev-vdW-DF2_prefactor_over_the_top_at_300_°C_per_s": "6.1e+13", "log10_rate_constant_per_s": {"rev-vdW-DF2": [11.1, 11.6, 12.0], "r²SCAN+rVV10": [11.0, 11.5, 11.9], "optB88-vdW": [10.9, 11.5, 11.9], "RPBE": [13.0, 13.1, 13.1], "range": [2.1, 1.6, 1.2], "range_without_RPBE": [0.2, 0.1, 0.1]}}, "backward": {"rev-vdW-DF2_zero_point_change_to_the_top_eV": 0.0, "rev-vdW-DF2_prefactor_over_the_top_at_300_°C_per_s": "3.0e+12", "log10_rate_constant_per_s": {"rev-vdW-DF2": [7.8, 8.6, 9.2], "r²SCAN+rVV10": [7.6, 8.5, 9.1], "optB88-vdW": [8.2, 8.9, 9.5], "RPBE": [4.2, 5.6, 6.5], "range": [4.0, 3.3, 3.0], "range_without_RPBE": [0.6, 0.4, 0.4]}}}, "in_rev-vdW-DF2": {"apart": {"Al(EtCp)Cl*": "Al to 4 Al; C to 1 Al (×2); Cl to 1 Al", "Al(EtCp)*": "Al to 4 Al", "Cl*": "Cl to 2 Al"}, "along_the_path": {"before": {"eV_against_the_top_on_the_structures_mesh": -0.01, "parting_Al1–Cl18_Å": 2.6, "bonded": "Al to 2 Al; Cl to 1 Al"}, "top": {"eV_against_the_top_on_the_structures_mesh": 0.0, "parting_Al1–Cl18_Å": 3.01, "bonded": "Al to 2 Al; Cl to 1 Al"}, "after": {"eV_against_the_top_on_the_structures_mesh": -0.16, "parting_Al1–Cl18_Å": 4.21, "bonded": "Al to 4 Al; Cl to 1 Al"}}, "at_the_top": {"bonds_to_the_slab_Å": {"Al1–Al(s)": [2.59, 2.72], "Cl18–Al(s)": [2.26]}, "own_bonds_Å": {"C2–C6": 1.53, "Al1–C9": 2.32, "C6–C9": 1.5, "Al1–C10": 2.24, "C9–C10": 1.43, "Al1–C12": 2.23, "C10–C12": 1.43, "Al1–C14": 2.26, "C12–C14": 1.42, "Al1–C16": 2.31, "C9–C16": 1.43, "C14–C16": 1.43}, "bader_charge_e": -0.87, "bader_charges_e": {"Al1": 0.8, "C2": 0.03, "C6": 0.06, "C9": -0.16, "C10": -0.25, "C12": -0.23, "C14": -0.22, "C16": -0.22, "Cl18": -0.86}, "work_function_eV": {"clean": 3.87, "with_it": 3.67}, "largest_move_of_a_slab_atom_Å": 0.35, "wavenumbers_cm-1": "24i 33 45 50 62 67 83 98 122 182 209 215 250 252 316 416 426 578 587 622 752 773 793 830 847 872 905 973 1020 1038 1048 1058 1063 1193 1220 1247 1300 1342 1355 1368 1392 1417 1439 1446 1467 2866 2914 2946 2983 3011 3126 3134 3140 3154", "structure_Å": "Al1 0.00 0.00 2.34; C2 1.14 3.97 3.57; H3 0.82 5.02 3.46; H4 1.86 3.92 4.41; H5 1.69 3.70 2.65; C6 -0.05 3.06 3.80; H7 -0.61 3.39 4.69; H8 -0.76 3.15 2.95; C9 0.30 1.61 3.98; C10 -0.59 0.58 4.42; H11 -1.64 0.71 4.67; C12 0.13 -0.66 4.46; H13 -0.28 -1.62 4.74; C14 1.46 -0.40 4.02; H15 2.25 -1.14 3.90; C16 1.56 0.99 3.72; H17 2.45 1.49 3.34; Cl18 -2.55 -1.58 2.42; Al(s) -0.56 1.43 0.09; Al(s) 0.28 -1.25 0.08; Al(s) -2.61 -2.01 0.20"}}, "notes": ["In RPBE the top lies below the reactants or the products, so the barrier is only the rise to the higher of those."], "run_times": ["a search for a fragment's poses with the learned potential PET-MAD (108 atoms): 883 s on 16 vCPUs (AMD EPYC).", "a search for a step's saddles with the learned potential PET-MAD (108 atoms): 1,256 s on 16 vCPUs (AMD EPYC).", "rev-vdW-DF2 search for a saddle and its ends in our DFT code, with the learned potential PET-MAD choosing the steps, 2 runs (108 atoms): 344 to 2,441 s each on 16 vCPUs (AMD EPYC).", "rev-vdW-DF2 relaxation of a slab in our DFT code (90 atoms): 31 s on 16 vCPUs (AMD EPYC).", "rev-vdW-DF2 single point on a slab in our DFT code, with a search for lower electronic states, 3 runs (90 to 108 atoms): 22 to 587 s each on 16 vCPUs (AMD EPYC, Intel Xeon).", "r²SCAN+rVV10 single point on a slab in our DFT code, with a search for lower electronic states, 2 runs (90 to 108 atoms): 124 to 209 s each on 16 vCPUs (AMD EPYC, Intel Xeon).", "optB88-vdW single point on a slab in our DFT code, with a search for lower electronic states, 2 runs (90 to 108 atoms): 39 to 123 s each on 16 vCPUs (AMD EPYC, Intel Xeon).", "RPBE single point on a slab in our DFT code, with a search for lower electronic states, 2 runs (90 to 108 atoms): 51 to 205 s each on 16 vCPUs (Intel Xeon).", "searches for saddles and their ends with a learned potential, and not DFT (108 atoms): 8 s on one shared H100.", "rev-vdW-DF2 force constants of an adsorbate by finite differences in our DFT code, 3 runs (108 atoms): 777 to 1,307 s each on 16 vCPUs (AMD EPYC, Intel Xeon)."]}